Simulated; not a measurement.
{"formula": "Sr6PS4", "space_group": "Cmcm", "property": "band gap", "method": {"name": "HSE06, without phonons or spin–orbit coupling", "program": "dft", "known_error": "We have no test on such magnets, and in our tests on 44 magnetic insulators of 3d metals HSE06 missed the measured gap by 0.7 eV on average."}, "notes": ["The least direct gap is taken within one spin.", "Coordinates of k are in the reciprocal axes of the conventional cell.", "The remaining notes are on the crystal's structure and ground state.", "r²SCAN+rVV10 can give a metal moments that are too large, or that the real one lacks, and can choose the wrong order."], "caution": "The crystal's structure or ground state is in some doubt; see the notes after the results.", "values": {"band_gap_eV": 0.22, "gap_type": "between opposite spins", "valence_top_at": "zone-boundary point k = (0, 1, 0)", "conduction_bottom_at": "zone-boundary point k = (0, 1, 0)", "least_direct_gap_eV": 0.31, "least_direct_gap_at": "zone-boundary point k = (0, 1, 0)"}, "structure": {"cell": {"a": 4.266, "b": 13.935, "c": 21.452}, "sites": [["Sr", "4a", 0, 0, 0], ["Sr", "4c", 0, 0.1816, 0.25], ["Sr", "8f", 0, 0.2739, 0.5855], ["Sr", "8f", 0, 0.4527, 0.1682], ["P", "4c", 0, 0.8412, 0.25], ["S", "8f", 0, 0.092, 0.1238], ["S", "8f", 0, 0.362, 0.043]], "relaxed_in": "r²SCAN+rVV10", "starting_structure": "a calculated one from the Alexandria database"}, "ground_state": {"method": "r²SCAN+rVV10", "program": "dft", "energy_above_hull_meV_per_atom": 52, "band_gap_eV": 0.0, "magnetic_order": "ferromagnetic", "kind_of_order_is_decided_in_this_method": false}, "notes_on_the_results": {"notes": ["The valence top is in the majority spin, and the conduction bottom in the other.", "The remaining notes are on the crystal's structure and ground state.", "The magnetic order is undecided, since a rougher run with opposed spins, which are slight within the atomic spheres, ended near or below parallel spins and wasn't followed up.", "The ground state's bands, in r²SCAN+rVV10, touch or overlap only slightly, and that functional can close a real gap."]}, "run_times": {"this_property": ["HSE06 single point with band energies, 2 runs (22 atoms, 20 k-points, spin-polarised): 1.7 min (bands at 2 k-points) and 1.9 min (bands at 4 k-points) on 32 vCPUs (Intel Xeon)."]}}